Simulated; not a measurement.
{"formula": "CaPd5Si", "space_group": "P4/mmm", "property": "plasma frequency and Fermi velocity", "method": {"name": "r²SCAN", "program": "The DFT code and BoltzTraP2 26.3.1", "known_error": "In our tests on 28 metals, its plasma frequencies missed the measured ones by 13% in the median and were mostly too high, most of all in the magnets Fe and FeSn, at 1.7 and 2.6 times the measured."}, "notes": ["BoltzTraP2 interpolated the bands from 175 irreducible k-points. The sums over the Fermi surface are at 300 K, without spin–orbit coupling. The plasma frequency is Drude's, unscreened. All electrons are taken to have one mean free path λ, which isn't calculated. Correlations that make electrons heavier are left out."], "structure": {"cell": {"a": 4.001, "c": 7.124}, "sites": [["Ca", "1a", 0, 0, 0], ["Pd", "1c", 0.5, 0.5, 0], ["Pd", "4i", 0, 0.5, 0.304], ["Si", "1d", 0.5, 0.5, 0.5]], "relaxed_in": "r²SCAN", "starting_structure": "a calculated one from the Alexandria database"}, "values": {"plasma_frequency_eV": 4.13, "rms_fermi_velocity_1e5_m_per_s": 7.09, "resistivity_times_mean_free_path_1e-16_ohm_m2": 20.8, "lowest_plasma_frequency_eV": 4.02, "highest_plasma_frequency_eV": 4.33, "resistivity_times_mean_free_path_along_best_axis_1e-16_ohm_m2": 17.8, "resistivity_times_mean_free_path_along_worst_axis_1e-16_ohm_m2": 22.8}, "ground_state": {"method": "r²SCAN", "program": "dft", "energy_above_hull_meV_per_atom": 47, "magnetic_order": "none"}, "notes_on_the_results": {"notes": ["The plasma frequency is 4.02 eV in the ab plane and 4.33 along c, with a root mean square of 4.13. On their own k-mesh, these sums have 0.21 states per eV and atom at the Fermi level.", "The resistivity times λ is 22.8 × 10⁻¹⁶ Ω m² in the ab plane and 17.8 along c, with a harmonic mean of 20.8."]}, "run_times": {"this_property": ["r²SCAN single point with band energies, 2 runs (7 atoms, 384 k-points): 12 s (bands at 75 k-points) and 14 s (bands at 175 k-points) on 4 vCPUs (AMD EPYC).", "r²SCAN single point with band energies (7 atoms, 384 k-points, bands at 320 k-points): 7 s on 16 vCPUs (AMD EPYC).", "BoltzTraP2, band interpolation and Boltzmann transport, 2 runs (7 atoms, 5 bands): 9 s (175 irreducible k-points) and 12 s (75 irreducible k-points) on 4 vCPUs (Intel Xeon).", "Together these used 5.0 vCPU-minutes."]}}